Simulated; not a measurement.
{"formula": "MgMoN2", "space_group": "P6_3/mmc", "property": "relaxed structure and formation energy", "method": {"name": "r²SCAN", "program": "dft", "known_error": "On compounds other than oxides and halides in our tests, it missed measured formation enthalpies by 0.06 eV per atom and volumes by 1.6% on average. Its competing phases and elements may have used one too. Put on one zero, their energies agreed within 0.13 meV per atom in nine of ten, but about one magnetic run in fifty ended in another state."}, "notes": ["A learned potential took the relaxation's first steps, and DFT finished it. No distortion of lower symmetry was looked for, except any that an order of spins or orbitals brings, so the crystal may be unstable against one.", "The hull is built from a list of measured and predicted phases of these elements, in the same method. Most of those were relaxed by a learned potential and then loosely by DFT, which in a few left the potential's cell as it was.", "In our tests the cohesive energies of 22 transition metals missed by 0.4 eV per atom on average, and a compound carries its elements' errors in proportion.", "The formation energy is relative to hcp Mg, bcc Mo and N₂ molecules.", "Our list of phases has no other structure of this formula, so none was compared."], "structure": {"cell": {"a": 2.909, "c": 10.527}, "sites": [["Mg", "2a", 0, 0, 0], ["Mo", "2c", "1/3", "2/3", 0.25], ["N", "4f", "1/3", "2/3", 0.6275]], "relaxed_in": "r²SCAN", "before_relaxation": {"source": "a measured one from the Crystallography Open Database", "space_group": "P6_3/mmc", "cell": {"a": 2.911, "c": 10.55}, "sites": [["Mg", "2a", 0, 0, 0], ["Mo", "2c", "1/3", "2/3", 0.25], ["N", "4f", "1/3", "2/3", 0.6384]]}}, "values": {"formation_energy_eV_per_atom": -1.066, "energy_above_hull_meV_per_atom": 0, "cohesive_energy_eV_per_atom": 5.3, "band_gap_eV": 0.84, "gap_is_direct": false, "least_direct_gap_eV": 1.79, "density_g_per_cm3": 6.38, "volume_Å3_per_atom": 9.64, "magnetic_order": "none", "dimensions_of_bonding": 3, "is_polar": false, "nearest_neighbours_Å": {"Mo–N": 2.12, "Mg–N": 2.15}, "neighbours": {"Mg": "6 N at 2.15 Å [MgN₆ octahedron, angles 85 to 95°]", "Mo": "6 N at 2.12 Å and 6 Mo at 2.91 Å [MoN₆ trigonal prism]", "N": "3 Mo at 2.12 Å and 3 Mg at 2.15 Å"}, "shortest_distances_of_other_pairs_Å": {"Mg–Mg": 2.91, "Mg–Mo": 3.12}, "lowest_mixture_of_other_formulas": [{"formula": "Mg3MoN4", "space_group": "Pmn2_1", "share_of_atoms": 0.667, "formation_energy_eV_per_atom": -1.0, "structure_is_from": "the Materials Project"}, {"formula": "Mo5N6", "space_group": "P6_3/mcm", "share_of_atoms": 0.306, "formation_energy_eV_per_atom": -0.595, "structure_is_by_analogy": true}, {"formula": "Mo", "share_of_atoms": 0.028}], "energy_above_that_mixture_meV_per_atom": -217}, "measured": ["Measured at 298 K: a = 2.911 Å and c = 10.550 Å (Wang et al., Journal of Materials Chemistry, 2012; COD 7208132). The relaxed volume is 0.4% smaller. In the measured cell, the relaxed fractional coordinates put every atom within 0.12 Å of its measured place. One Mg atom's 6 nearest N in the measured crystal lie at a mean of 2.23 Å, and in the relaxed one the same atoms lie at a mean of 2.15 Å. One Mo atom's 6 nearest N in the measured crystal lie at a mean of 2.05 Å, and in the relaxed one the same atoms lie at a mean of 2.12 Å. Either the calculation or the measurement may be at fault, since published coordinates are often much less sure than the cell.", "Measured: volume 9.68 Å³/atom (298 K, diffraction)."], "notes_on_the_results": {"notes": ["Through its 6 N, Mg shares edges with 6 Mg and 6 Mo, and corners with 6 Mo. Through its 6 N, Mo shares edges with 6 Mg and 6 Mo, and corners with 6 Mg.", "The relaxed crystal is itself among the listed phases, one from the Materials Project, and the Materials Project or the COD lists a sample in its space group.", "No moments survive from a start with parallel spins.", "The band gap is indirect, from Γ to K. The least direct gap lies at Γ.", "At its size, the gap in r²SCAN is typically 20 to 40% too narrow, by our tests, and can be under half the real one."]}, "run_times": {"relaxation_and_ground_state": ["r²SCAN single point, 2 runs (8 atoms): 4 s (192 k-points, spin-polarised) and 4 s (676 k-points) on 4 vCPUs (AMD EPYC).", "r²SCAN relaxation (8 atoms, 192 k-points, 5 steps): 3 s on 4 vCPUs (AMD EPYC).", "r²SCAN single point with band energies, 2 runs (8 atoms, 363 k-points): 2 s (bands at 6 k-points) and 4 s (bands at 126 k-points) on 4 vCPUs (AMD EPYC).", "Together these used 68 vCPU-seconds."]}}